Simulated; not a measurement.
{"formula": "C12H16Br2N4NiO4", "space_group": "P2_1/c", "property": "magnetic ground state among collinear orders", "method": {"name": "r²SCAN+rVV10", "program": "dft", "known_error": "On insulators without a U in our tests, it told rightly whether a magnet has a net moment or is an antiferromagnet in 124 of 135, missed measured ordered moments by 0.4 μB on average, and gave an order to 9 of 22 that really have none. Its competing phases and elements may have used any of our builds. Put on one zero, their energies agreed within 0.13 meV per atom in nine of ten, but about one magnetic run in fifty ended in another state."}, "notes": ["The moments are spins alone, and a site's is that within a sphere whose radius is about 0.4 of its atom's shortest bond.", "A label such as N1 counts that element's sites, in the structure's order.", "This is the lowest state found from seven collinear starts.", "Without a U, the gap in r²SCAN+rVV10 of a compound with moments on an open d shell can be several times too narrow."], "caution": "Some of these results are doubtful; see the notes after them.", "structure": {"cell": {"a": 6.303, "b": 10.148, "c": 13.466, "beta": 111.08}, "sites": [["N", "4e", 0.2117, 0.1448, 0.0772], ["N", "4e", 0.2634, 0.6351, 0.9991], ["H", "4e", 0.0011, -0.0052, 0.8001], ["H", "4e", 0.1066, 0.1305, 0.853], ["H", "4e", 0.1374, 0.0401, 0.6364], ["H", "4e", 0.2058, 0.5526, 0.9546], ["H", "4e", 0.2542, 0.7255, 0.2723], ["H", "4e", 0.4317, 0.6396, 0.0458], ["H", "4e", 0.4468, 0.5613, 0.7649], ["H", "4e", 0.488, 0.5409, 0.3793], ["Ni", "2a", 0, 0, 0], ["C", "4e", 0.1073, 0.2404, 0.5789], ["C", "4e", 0.1395, 0.7428, 0.9894], ["C", "4e", 0.2241, 0.1322, 0.6355], ["C", "4e", 0.4356, 0.1344, 0.1281], ["C", "4e", 0.4357, 0.7382, 0.3137], ["C", "4e", 0.4564, 0.144, 0.6907], ["O", "4e", 0.0938, 0.0369, 0.8673], ["O", "4e", 0.2223, 0.6532, 0.5378], ["Br", "4e", 0.1717, 0.1396, 0.3444]], "relaxed_in": "r²SCAN+rVV10", "starting_structure": "a measured one from the Crystallography Open Database"}, "values": {"magnetic_order": "ferromagnetic", "kind_of_order_is_decided_in_this_method": false, "net_moment_μB_per_formula_unit": 2.0, "magnetisation_T": 0.058, "site_moments_μB": {"N1": 0.04, "Ni": 1.65, "O2": 0.04}}, "ground_state": {"method": "r²SCAN+rVV10", "program": "dft", "energy_above_hull_meV_per_atom": 144}, "notes_on_the_results": {"notes": ["The lowest orders that were compared lie within 1 meV per magnetic atom of each other, so in this method the crystal would order only below about 10 K, if at all, unless other pairs of spins couple more strongly.", "Its volume ends 6% smaller than in the measured structure from which it began. The calculation leaves out thermal and zero-point expansion.", "The magnetic order is undecided, since the lowest states are too close to rank with confidence. One of them has opposed spins and no net moment, and the values are for another."]}}